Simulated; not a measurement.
{"formula": "Ca11AlAs9", "space_group": "Iba2", "property": "relaxed structure and formation energy", "method": {"name": "r²SCAN", "program": "dft", "known_error": "On compounds other than oxides and halides in our tests, it missed measured formation enthalpies by 0.06 eV per atom and volumes by 1.6% on average. Its competing phases and elements may have used any of our builds. Put on one zero, their energies agreed within 0.13 meV per atom in nine of ten, but about one magnetic run in fifty ended in another state."}, "notes": ["A learned potential took the relaxation's first steps, and DFT finished it. No distortion of lower symmetry was looked for, except any that an order of spins or orbitals brings, so the crystal may be unstable against one.", "The hull is built from a list of measured and predicted phases of these elements, in the same method. Most of those were relaxed by a learned potential and then loosely by DFT, which in a few left the potential's cell as it was.", "A label such as Ca1 counts that element's sites, in the structure's order.", "The formation energy is relative to fcc Ca, fcc Al and black As (not its usual form).", "Our list of phases has no other structure of this formula, so none was compared.", "The gap in r²SCAN is typically 20 to 30% too narrow, by our tests."], "structure": {"cell": {"a": 11.09, "b": 11.91, "c": 15.69}, "sites": [["Ca", "4a", 0, 0, 0], ["Ca", "8c", 0.0789, 0.2767, 0.0235], ["Ca", "8c", 0.0949, 0.2742, 0.3411], ["Ca", "8c", 0.1564, 0.1805, 0.6807], ["Ca", "8c", 0.1812, 0.4482, 0.5554], ["Ca", "8c", 0.1835, 0.4477, 0.8109], ["Al", "4a", 0, 0, 0.2815], ["As", "4b", 0, 0.5, 0.4318], ["As", "8c", 0.0327, 0.3994, 0.1848], ["As", "8c", 0.1298, 0.1145, 0.1815], ["As", "8c", 0.1377, 0.1322, 0.8651], ["As", "8c", 0.1718, 0.1788, 0.5018]], "relaxed_in": "r²SCAN", "before_relaxation": {"source": "a guess, made by putting other elements into another crystal's structure, and relaxing or resizing it with learned potentials", "space_group": "Iba2", "cell": {"a": 11.105, "b": 11.908, "c": 15.689}, "sites": [["Ca", "4a", 0, 0, 0], ["Ca", "8c", 0.0785, 0.2767, 0.0232], ["Ca", "8c", 0.0942, 0.275, 0.3399], ["Ca", "8c", 0.1559, 0.18, 0.6802], ["Ca", "8c", 0.1824, 0.448, 0.5544], ["Ca", "8c", 0.1843, 0.4476, 0.8105], ["Al", "4a", 0, 0, 0.2808], ["As", "4b", 0, 0.5, 0.4311], ["As", "8c", 0.0324, 0.4002, 0.184], ["As", "8c", 0.1296, 0.1139, 0.1806], ["As", "8c", 0.137, 0.1322, 0.864], ["As", "8c", 0.1721, 0.1792, 0.501]]}}, "values": {"formation_energy_eV_per_atom": -1.349, "energy_above_hull_meV_per_atom": 0, "cohesive_energy_eV_per_atom": 3.84, "band_gap_eV": 1.63, "gap_is_direct": false, "least_direct_gap_eV": 1.77, "density_g_per_cm3": 3.66, "volume_Å3_per_atom": 24.67, "magnetic_order": "none", "dimensions_of_bonding": 3, "is_polar": true, "nearest_neighbours_Å": {"As–As": 2.5, "Al–As": 2.53, "Ca–As": 2.81}, "neighbours": {"Ca1": "6 As (2 at 2.86, 2 at 3.05 and 2 at 3.47 Å), 1 Al at 3.43 Å and 2 Ca at 3.43 Å [CaAs₆ octahedron, uneven bonds, angles 70 to 99°]", "Ca2": "6 As at 2.84 to 3.19 Å [CaAs₆ octahedron, uneven bonds, angles 70 to 104°]", "Ca3": "6 As at 2.89 to 3.22 Å", "Ca4": "7 As at 2.81 to 3.58 Å and 1 Al at 3.18 Å [distorted CaAs₇ pentagonal bipyramid]", "Ca5": "7 As (6 at 2.86 to 3.32 and 1 at 3.72 Å) and 6 Ca at 3.50 to 3.84 Å [distorted CaAs₇ pentagonal bipyramid]", "Ca6": "6 As (5 at 2.85 to 3.17 and 1 at 3.72 Å), 5 Ca at 3.49 to 3.87 Å and 1 Al at 3.59 Å [1 more As at 3.89 Å]", "Al": "4 As (2 at 2.53 and 2 at 2.55 Å) and 2 Ca at 3.18 Å [AlAs₄ tetrahedron, angles 103 to 118°]", "As1": "8 Ca at 2.85 to 3.22 Å", "As2": "1 As at 2.50 Å and 8 Ca at 2.95 to 3.58 Å", "As3": "1 Al at 2.53 Å and 8 Ca at 2.98 to 3.53 Å", "As4": "1 Al at 2.55 Å and 7 Ca (6 at 2.96 to 3.19 and 1 at 3.72 Å)", "As5": "8 Ca (7 at 2.81 to 3.32 and 1 at 3.72 Å)"}, "lowest_mixture_of_other_formulas": [{"formula": "Ca4As3", "space_group": "Pbam", "share_of_atoms": 0.667, "formation_energy_eV_per_atom": -1.372, "structure_is_from": "the Materials Project"}, {"formula": "Ca3AlAs3", "space_group": "Pnma", "share_of_atoms": 0.333, "formation_energy_eV_per_atom": -1.268, "structure_is_from": "the Materials Project"}], "energy_above_that_mixture_meV_per_atom": -12}, "notes_on_the_results": {"notes": ["Through its 6 to 7 As, each Ca shares faces with 5 to 10 Ca and 0 to 1 Al, edges with 1 to 6 Ca and 0 to 2 Al, and corners with 14 to 16 Ca and 0 to 2 Al. Through its 4 As, Al shares faces with 2 Ca, edges with 6 Ca, and corners with 12 Ca.", "The relaxed crystal is itself among the listed phases, one built by analogy with a form of Ca₁₁AlSb₉.", "No moments survive from a start with parallel spins.", "The band gap is indirect, from Γ to a point near k = (0, 0.57, 0). The least direct gap lies at Γ. Here k is in the reciprocal axes of the conventional cell."]}, "run_times": {"relaxation_and_ground_state": ["The learned potential PET-MAD, first guess at the structure, which DFT may not use (42 atoms): 11 s on 4 vCPUs (AMD EPYC).", "r²SCAN single point, 2 runs (42 atoms): 50 s (2×2×2 k-mesh, spin-polarised) and 67 s (48 k-points) on 16 vCPUs (Intel Xeon).", "r²SCAN relaxation (42 atoms, 2×2×2 k-mesh, 5 steps): 23 s on 16 vCPUs (Intel Xeon).", "r²SCAN single point with band energies, 3 runs (42 atoms, 2×2×2 k-mesh): from 63 s (bands at 6 k-points) to 98 s (bands at 33 k-points) on 16 vCPUs (Intel Xeon), summing to 4.2 min.", "Together these used 1.7 vCPU-hours."]}}